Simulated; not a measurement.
{"formula": "BaSrAu2Ga2", "space_group": "P-3m1", "property": "plasma frequency and Fermi velocity", "method": {"name": "r²SCAN", "program": "The DFT code and BoltzTraP2 26.3.1", "known_error": "In our tests on 28 metals, its plasma frequencies missed the measured ones by 13% in the median and were mostly too high, most of all in the magnets Fe and FeSn, at 1.7 and 2.6 times the measured."}, "notes": ["BoltzTraP2 interpolated the bands from 1103 irreducible k-points. The sums over the Fermi surface are at 300 K, without spin–orbit coupling. The plasma frequency is Drude's, unscreened. All electrons are taken to have one mean free path λ, which isn't calculated. Correlations that make electrons heavier are left out."], "values": {"plasma_frequency_eV": 4.8, "rms_fermi_velocity_1e5_m_per_s": 5.48, "resistivity_times_mean_free_path_1e-16_ohm_m2": 13.7, "lowest_plasma_frequency_eV": 3.3, "highest_plasma_frequency_eV": 5.4, "resistivity_times_mean_free_path_along_best_axis_1e-16_ohm_m2": 11.1, "resistivity_times_mean_free_path_along_worst_axis_1e-16_ohm_m2": 25.9}, "structure": {"cell": {"a": 4.549, "c": 8.971}, "sites": [["Ba", "1a", 0, 0, 0], ["Sr", "1b", 0, 0, 0.5], ["Au", "2d", "1/3", "2/3", 0.2674], ["Ga", "2d", "1/3", "2/3", 0.7354]], "relaxed_in": "r²SCAN", "starting_structure": "a calculated one from the Alexandria database"}, "ground_state": {"method": "r²SCAN", "program": "dft", "energy_above_hull_meV_per_atom": 56, "magnetic_order": "none"}, "notes_on_the_results": {"notes": ["The plasma frequency is 5.40 eV in the ab plane and 3.30 along c, with a root mean square of 4.80.", "The resistivity times λ is 11.1 × 10⁻¹⁶ Ω m² in the ab plane and 25.9 along c, with a harmonic mean of 13.7."]}, "run_times": {"this_property": ["r²SCAN single point with band energies, 2 runs (6 atoms, 375 k-points): 10 s (bands at 69 k-points) and 17 s (bands at 192 k-points) on 4 vCPUs (AMD EPYC).", "r²SCAN single point with band energies, 5 runs (6 atoms, 375 k-points): from 16 s (bands at 320 k-points) to 31 s (bands at 1,103 k-points) on 16 vCPUs, summing to 1.8 min.", "BoltzTraP2, band interpolation and Boltzmann transport, 4 runs (6 atoms, 5 bands): from 12 s (1,103 irreducible k-points) to 18 s (429 irreducible k-points) on 4 vCPUs (AMD EPYC), summing to 57 s.", "Together these used 35 vCPU-minutes."]}}